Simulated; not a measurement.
{"formula": "MgCdSn2As4", "space_group": "I-4", "property": "surface energy and band edges", "of": {"face": "(0 0 1)", "terminations": ["2 As, with MgSn at 1.47 Å beneath it as cut", "CdSn, with 2 As at 1.51 Å beneath it as cut"]}, "method": {"name": "r²SCAN+rVV10 on a slab", "program": "dft"}, "notes": ["The cut breaks 5.4 Cd–As (2.65 Å) and 5.4 Sn–As (2.61 Å) bonds per nm², for the two new faces together.", "The slab's two sides differ, so its energy and stress are their means, and any pair of numbers is in the order of the terminations.", "The slab is bare and stoichiometric. A learned potential (PET-OMat) chose its cut.", "The values leave out spin–orbit coupling."], "caution": "Some of these results are doubtful; see the notes after them.", "structure": {"cell": {"a": 6.094, "c": 11.909}, "sites": [["Mg", "2a", 0, 0, 0], ["Cd", "2c", 0, 0.5, 0.25], ["Sn", "2b", 0, 0, 0.5], ["Sn", "2d", 0, 0.5, 0.75], ["As", "8g", 0.2469, 0.2521, 0.8765]], "relaxed_in": "r²SCAN+rVV10", "starting_structure": "a calculated one from the Open Quantum Materials Database", "slab": {"atoms": 64, "thickness_A": 23.8, "surface_cell": {"a": 6.09, "b": 12.19, "gamma": 90.0}}}, "values": {"mean_surface_energy_J_per_m2": null, "ionisation_energy_eV": null, "electron_affinity_eV": null}, "ground_state": {"method": "r²SCAN+rVV10", "program": "dft", "energy_above_hull_meV_per_atom": 0, "magnetic_order": "none"}, "notes_on_the_results": {"notes": ["As cut, the slab has an electric field inside, from a polar cut or from charge that passes between its sides, and it wasn't relaxed. Another termination of this face needn't have one. Such a field tilts a slab's levels, and makes its energy depend on its thickness. So its figures are unreliable, and none is given as a value.", "The remaining notes are on the crystal's structure and ground state.", "At its size, the gap in r²SCAN+rVV10 is typically 20 to 40% too narrow, by our tests, and can be under half the real one."], "on_the_method": {"known_error": "None applies, since it gives no value."}}, "run_times": {"this_property": ["The learned potential PET-OMat, first guess at the structure, which DFT may not use (8 atoms): 8 s on 4 vCPUs (AMD EPYC).", "The learned potential PET-OMat, screening and relaxations of candidate slabs, 4 runs (at most 128 atoms): from 20 s (1 face) to 3.0 min (14 faces) on 16 vCPUs, summing to 5.7 min.", "r²SCAN+rVV10 single point, 24 runs: from 17 s (24 atoms, 9 k-points, cell with vacuum) to 4.4 min (64 atoms, 40 k-points, cell with vacuum) on 16 vCPUs (AMD EPYC), summing to 32 min.", "r²SCAN+rVV10 single point, 2 runs (8 atoms): 21 s (128 k-points) and 27 s (140 k-points) on 4 vCPUs (AMD EPYC).", "r²SCAN+rVV10 relaxation in a fixed cell, 7 runs (cell with vacuum): from 35 s (24 atoms, 9 k-points, 5 steps) to 5.1 min (64 atoms, 20 k-points, 6 steps) on 16 vCPUs (AMD EPYC), summing to 16 min.", "r²SCAN+rVV10 single point with band energies, 2 runs (cell with vacuum): 82 s (40 atoms, 16 k-points, bands at 20 k-points) and 4.0 min (64 atoms, 15 k-points, bands at 17 k-points) on 16 vCPUs (AMD EPYC).", "r²SCAN+rVV10 single point with band energies, 2 runs (8 atoms, bands at 1 k-point): 8 s (75 k-points) and 10 s (5×5×5 k-mesh) on 4 vCPUs (AMD EPYC).", "HSE06 single point (8 atoms, 75 k-points): 18 s on 16 vCPUs (AMD EPYC).", "HSE06 single point (24 atoms, 9 k-points, cell with vacuum): 9.7 min on 16 vCPUs (AMD EPYC).", "HSE06 single point, 2 runs (48 atoms, 6 k-points, cell with vacuum): 33 to 36 min each on 32 vCPUs (AMD EPYC).", "Together these used 55 vCPU-hours.", "These runs were for 5 cuts of its faces together."]}}